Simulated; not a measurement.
{"title": "The residual resistivity of HfSi (FeB type) with a long-range order of 0.75", "composition, at.%": {"Hf": 50.0, "Si": 50.0}, "the perfect crystal": "HfSi (FeB type), Pnma (62)", "series": ["The residual resistivity of HfSi (FeB type) as it loses its order", "The residual resistivity of silicides with a long-range order of about 0.75"], "method": "The Kubo–Greenwood formula, summed by our own script on the levels and velocities of plane-wave PAW DFT in VASP 6.6.1, in r²SCAN, PBEsol and LDA, all on structures that PBEsol relaxed at 400 eV on 2×2×2 k-points. Each method has one self-consistent run on each cell, on 8 other inequivalent k-points, at 400 eV, with a Gaussian smearing of 0.1 eV and the PBE PAW datasets Si and Hf_pv. The runs have no spin, and no moments were tried. A periodic cell conducts perfectly by itself, so each one's conductivity, as a mean over directions, was summed with an added scattering rate η of 0.1 to 0.5 eV (a Lorentzian's half width), and fitted to 1/(ρ + aη) + cη. The result is the cells' mean ρ, and the extrapolation is our own. The atoms are at rest, so it leaves out phonons, as well as grain boundaries, surfaces, spin–orbit coupling and localisation beyond the cell.", "structures found by": "Three supercells of different shapes each had 96 Hf and 96 Si sites. In each, 12 random atoms of each element swapped places. The long-range order is 1 less the shares of each element's sites that hold the other, so that 0 is random. Each cell was shaken and relaxed on the learned potential PET-MAD, and PBEsol then relaxed its atoms and its cell. The disorder is frozen in, and wasn't annealed. We didn't calculate whether the crystal would hold so much, or would hold it in this form, so a real film may instead have other defects, clusters or a second phase.", "our tests": "We compared about 680 of our results with about 3 defects for each 100 sites, in PBEsol, with the dilute limit by another method and program, which they needn't match exactly. In hosts with ample carriers, about 530 defects with no spin gave a median of 0.99 times that limit, with four fifths between 0.78 and 1.22 times, and all between 0.3 and 2.5. Another 70 weak scatterers, whose limit is under 5 µΩ·cm, gave 0.8 to 2.3 times, and 34 that were run with spin 0.2 to 1.9. In semimetals and other hosts with few carriers, 46 gave 0.1 to 3.3 times. That leaves out the cases that we call unresolved and ten whose guests lay in another place, and no larger amount was compared. The functionals share these errors, so their spread is no bound on them.", "lab check": "This method narrowly passed its lab check on crystals. r²SCAN (or PBEsol, for three with moments) was off by a factor of 1.32 on average, where our limit for passing is 1.35, against the measured residual resistivities of 21 crystals with 2 to 26% of vacancies or solutes. It gave 0.6 to 1.3 times the measured value, but 3.5 times for one nitride whose perfect crystal is unstable. It put in the right order all ten pairs that differ only in amount, and whose measured values differ by over 20%. None had interstitials or exchanged atoms, and none was of NiAl, TiN, Ru, Mo, Rh or Ir.", "doubts": ["Spin–orbit coupling, which these values lack, raised the resistivity of a lone defect of their sort by 59% in our other runs.", "Some of these results are doubtful; see the notes after them."], "results": {"r²SCAN": {"the residual resistivity, in µΩ·cm": 182, "the same from each cell alone, µΩ·cm": [181, 181, 183], "the same from η of 0.2 to 0.6 eV, µΩ·cm": 182, "the same for the perfect crystal, which should give zero, µΩ·cm": 16.7, "states at the Fermi level, per eV and atom": 0.44, "the perfect crystal's states there": 0.18, "energy over the perfect crystal, eV per atom": 0.359}, "PBEsol": {"the residual resistivity, in µΩ·cm": 177, "the same from each cell alone, µΩ·cm": [176, 176, 179], "the same from η of 0.2 to 0.6 eV, µΩ·cm": 177, "the same for the perfect crystal, which should give zero, µΩ·cm": 17.6, "states at the Fermi level, per eV and atom": 0.48, "the perfect crystal's states there": 0.21, "energy over the perfect crystal, eV per atom": 0.338}, "LDA": {"the residual resistivity, in µΩ·cm": 177, "the same from each cell alone, µΩ·cm": [175, 176, 179], "the same from η of 0.2 to 0.6 eV, µΩ·cm": 177, "the same for the perfect crystal, which should give zero, µΩ·cm": 18.0, "states at the Fermi level, per eV and atom": 0.49, "the perfect crystal's states there": 0.21, "energy over the perfect crystal, eV per atom": 0.342}}, "the methods' range, as % of their mean": 3, "each element's rough share of the states at the Fermi level within the atoms' spheres, in r²SCAN, %": {"Hf": 86, "Si": 14}, "the relaxed cells, in PBEsol": {"density, g/cm³": 9.89, "the perfect crystal's density, g/cm³": 10.3, "swelling over the perfect crystal with as many sites, % by volume (unsure by 0.5 points or more)": 4.0, "the largest principal strain of any cell against the perfect crystal, at equal volumes, % (unsure by up to 2 points)": 3.2, "rms move of the atoms from their sites, Å": 0.49, "shortest and typical distance from an atom of the first element to the nearest of the second, Å": {"Hf–Hf": [2.55, 3.08], "Hf–Si": [2.48, 2.66], "Si–Si": [2.3, 2.43]}}, "the first cell": {"vectors, Å": [[-13.537, -0.004, 0.01], [-0.004, -15.672, 0.117], [-0.012, -0.12, 15.729]], "atoms, Å": [["Si", -3.35, -10.92, 2.21], ["Si", -3.21, -10.94, 4.72], ["Si", -3.65, -8.8, 0.9], ["Si", -13.54, -7.95, 2.05], ["Si", -6.61, -10.79, 3.54], ["Si", -3.06, -10.89, 9.91], ["Si", -13.44, -7.7, 7.34], ["Si", -6.38, -10.91, 8.69], ["Si", -3.59, -8.95, 11.26], ["Si", -0.26, -8.99, 12.57], ["Si", -6.5, -10.97, 13.9], ["Si", -3.13, -6.72, 4.69], ["Si", -3.77, -4.85, 0.87], ["Si", -6.62, -6.87, 3.62], ["Si", -3.08, -6.91, 9.86], ["Si", -3.89, -4.76, 6.06], ["Si", -6.52, -7.09, 8.7], ["Si", -3.36, -6.91, 15.04], ["Si", -3.62, -4.99, 11.27], ["Si", -0.28, -5.04, 12.38], ["Si", -3.38, -2.8, 4.6], ["Si", -3.82, -1.06, 0.78], ["Si", -0.32, -1.03, 1.86], ["Si", -6.84, -2.94, 3.45], ["Si", -1.17, -2.0, 10.25], ["Si", -3.28, -3.07, 9.67], ["Si", -3.79, -0.95, 6.03], ["Si", -0.46, -0.92, 7.19], ["Si", -6.79, -3.2, 8.57], ["Si", -2.32, -3.22, 13.04], ["Si", -3.16, -3.09, 15.3], ["Si", -3.67, -1.23, 11.12], ["Si", -0.22, -1.32, 12.36], ["Si", -6.55, -3.1, 13.88], ["Si", -3.21, -14.77, 4.59], ["Si", -3.57, -12.91, 0.82], ["Si", -6.63, -14.71, 3.45], ["Si", -3.07, -14.91, 9.84], ["Si", -3.77, -12.89, 6.04], ["Si", -0.13, -12.73, 7.11], ["Si", -6.62, -14.72, 8.67], ["Si", -3.43, -15.07, 14.97], ["Si", -3.7, -12.94, 11.28], ["Si", -0.28, -12.97, 12.4], ["Si", -8.59, -10.83, 1.18], ["Si", -9.44, -10.78, 3.36], ["Si", -10.28, -8.7, 0.81], ["Si", -7.15, -8.87, 2.08], ["Si", -12.83, -11.12, 3.7], ["Si", -9.9, -10.95, 9.87], ["Si", -10.53, -9.65, 5.94], ["Si", -6.92, -9.0, 7.22], ["Si", -13.34, -10.92, 8.72], ["Si", -10.29, -10.96, 14.81], ["Si", -10.39, -9.03, 11.29], ["Si", -6.98, -9.02, 12.46], ["Si", -7.07, -4.98, 5.16], ["Si", -9.1, -6.04, 4.51], ["Si", -10.23, -4.73, 0.89], ["Si", -7.22, -4.79, 1.95], ["Si", -9.16, -8.17, 7.54], ["Si", -11.11, -3.57, 8.36], ["Si", -7.45, -5.12, 10.11], ["Si", -9.72, -7.01, 9.76], ["Si", -10.55, -4.58, 6.19], ["Si", -9.67, -6.96, 14.96], ["Si", -10.39, -5.14, 11.21], ["Si", -6.96, -5.08, 12.52], ["Si", -13.23, -6.85, 13.84], ["Si", -9.57, -2.77, 2.3], ["Si", -9.9, -2.81, 4.65], ["Si", -10.4, -0.98, 0.76], ["Si", -7.29, -0.99, 1.91], ["Si", -13.32, -2.89, 3.34], ["Si", -7.36, -1.27, 10.08], ["Si", -9.46, -2.44, 9.84], ["Si", -10.48, -0.75, 5.95], ["Si", -7.16, -0.82, 7.09], ["Si", -13.38, -3.0, 8.5], ["Si", -9.74, -3.1, 15.01], ["Si", -10.77, -0.84, 11.23], ["Si", -6.98, -1.18, 12.48], ["Si", -13.25, -3.15, 13.86], ["Si", -11.65, -12.94, 2.63], ["Si", -10.09, -14.58, 4.57], ["Si", -10.57, -12.7, 0.54], ["Si", -7.18, -12.72, 2.04], ["Si", -13.4, -14.65, 3.31], ["Si", -9.62, -14.87, 9.79], ["Si", -6.97, -12.78, 7.22], ["Si", -13.42, -14.72, 8.64], ["Si", -12.39, -14.23, 10.82], ["Si", -9.83, -14.92, 15.04], ["Si", -10.36, -12.91, 11.2], ["Si", -7.0, -12.89, 12.44], ["Si", -13.25, -15.14, 13.75], ["Hf", -4.67, -8.84, 3.5], ["Hf", -1.39, -9.65, 3.27], ["Hf", -5.63, -10.84, 0.8], ["Hf", -2.3, -11.24, 7.43], ["Hf", -4.47, -8.94, 8.59], ["Hf", -1.12, -8.79, 9.7], ["Hf", -5.51, -10.85, 6.03], ["Hf", -2.61, -8.85, 6.13], ["Hf", -2.15, -10.98, 12.49], ["Hf", -4.38, -9.29, 13.88], ["Hf", -1.11, -8.45, 15.3], ["Hf", -5.53, -10.92, 11.23], ["Hf", -2.44, -10.94, 15.44], ["Hf", -2.47, -6.76, 2.12], ["Hf", -4.77, -4.84, 3.44], ["Hf", -1.48, -4.51, 4.59], ["Hf", -5.61, -6.86, 1.09], ["Hf", -0.22, -5.21, 2.06], ["Hf", -2.25, -6.35, 7.37], ["Hf", -4.78, -5.05, 8.61], ["Hf", -1.24, -4.88, 9.89], ["Hf", -5.43, -7.03, 6.12], ["Hf", -13.22, -5.05, 6.69], ["Hf", -2.23, -6.98, 12.55], ["Hf", -4.49, -4.77, 13.78], ["Hf", -1.3, -4.99, 15.04], ["Hf", -5.56, -7.03, 11.19], ["Hf", -6.09, -7.09, 14.04], ["Hf", -2.3, -2.92, 2.1], ["Hf", -4.79, -1.01, 3.3], ["Hf", -1.31, -0.98, 4.56], ["Hf", -5.68, -2.95, 0.76], ["Hf", -2.27, -2.9, 7.2], ["Hf", -4.77, -1.07, 8.53], ["Hf", -5.78, -2.83, 6.03], ["Hf", -4.45, -1.53, 13.63], ["Hf", -1.29, -1.23, 15.03], ["Hf", -5.64, -3.15, 11.11], ["Hf", -2.33, -14.95, 2.04], ["Hf", -4.7, -12.86, 3.4], ["Hf", -1.25, -12.86, 4.74], ["Hf", -5.64, -14.68, 0.97], ["Hf", -0.88, -12.35, 1.83], ["Hf", -2.27, -14.68, 7.28], ["Hf", -4.57, -12.88, 8.65], ["Hf", -1.25, -12.88, 9.88], ["Hf", -5.66, -14.73, 5.98], ["Hf", -2.31, -14.97, 12.48], ["Hf", -4.39, -12.61, 13.9], ["Hf", -1.34, -13.49, 14.88], ["Hf", -5.65, -14.92, 11.14], ["Hf", -6.08, -14.83, 13.97], ["Hf", -11.34, -8.74, 3.46], ["Hf", -8.11, -8.8, 4.8], ["Hf", -12.28, -10.34, 1.14], ["Hf", -8.85, -10.99, 7.4], ["Hf", -11.41, -9.08, 8.68], ["Hf", -7.95, -9.09, 9.9], ["Hf", -13.18, -10.07, 6.12], ["Hf", -8.95, -10.96, 12.49], ["Hf", -11.29, -8.72, 13.84], ["Hf", -7.98, -9.07, 15.12], ["Hf", -12.37, -10.92, 11.25], ["Hf", -13.17, -11.11, 14.28], ["Hf", -8.9, -6.8, 1.96], ["Hf", -11.33, -4.76, 3.49], ["Hf", -12.01, -6.66, 0.5], ["Hf", -0.32, -7.22, 4.65], ["Hf", -11.08, -7.15, 6.04], ["Hf", -8.32, -5.5, 7.47], ["Hf", -12.0, -5.94, 8.93], ["Hf", -8.85, -7.03, 12.41], ["Hf", -11.25, -5.0, 13.8], ["Hf", -7.89, -5.03, 15.08], ["Hf", -12.26, -7.11, 11.35], ["Hf", -11.44, -0.95, 3.28], ["Hf", -8.1, -0.84, 4.55], ["Hf", -12.33, -2.94, 0.68], ["Hf", -9.06, -2.52, 7.19], ["Hf", -11.46, -0.81, 8.58], ["Hf", -12.38, -2.5, 5.9], ["Hf", -8.96, -3.11, 12.35], ["Hf", -11.3, -1.27, 13.82], ["Hf", -7.95, -1.11, 15.04], ["Hf", -12.23, -3.21, 11.04], ["Hf", -9.1, -14.59, 2.03], ["Hf", -7.96, -12.79, 4.72], ["Hf", -12.44, -14.78, 0.66], ["Hf", -9.05, -14.49, 7.19], ["Hf", -11.35, -12.82, 8.6], ["Hf", -7.94, -12.78, 9.88], ["Hf", -12.51, -14.81, 5.97], ["Hf", -10.9, -12.17, 5.22], ["Hf", -8.86, -14.89, 12.49], ["Hf", -11.32, -13.32, 13.6], ["Hf", -8.06, -12.88, 15.1]]}, "notes_on_the_results": {"doubts": ["The perfect crystal should give zero, but gives 17 µΩ·cm in r²SCAN, 18 µΩ·cm in PBEsol and 18 µΩ·cm in LDA, as the fit can take low transitions between a crystal's own bands for scattering. But these cells' spectrum in PBEsol is flat on average up to 0.3 eV, and each method's value is within 10% of what its lowest 0.05 eV gives with no fit, so the fit probably doesn't err so here.", "In the relaxation up to 18% of a cell's atoms on sites moved by over 0.6 Å, so the lattice has partly rebuilt itself, and the name says only how it began.", "A cell changed its shape by 3%, which a film's surroundings might not allow."]}, "run_times": ["relaxations with the learned potential PET-MAD, and not DFT, 4 runs (192 atoms): 21 to 91 s each on 4 vCPUs (AMD EPYC).", "PBEsol relaxation, in VASP, 6 runs (192 atoms): 1,083 to 5,784 s each on 32 vCPUs (AMD EPYC).", "r²SCAN single point with optical matrix elements, in VASP, 6 runs (192 atoms): 1,324 to 4,418 s each on 32 vCPUs (AMD EPYC, Intel Xeon).", "PBEsol single point with optical matrix elements, in VASP, 6 runs (192 atoms): 999 to 3,496 s each on 32 vCPUs (AMD EPYC).", "LDA single point with optical matrix elements, in VASP, 6 runs (192 atoms): 951 to 2,510 s each on 32 vCPUs (AMD EPYC, Intel Xeon)."]}